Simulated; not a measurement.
{"subject": "Segregation of P to the coincidence interface of Ir(111) with two sheets of graphene", "series": ["Guests at the coincidence interface of Ir(111) with two sheets of graphene, in which the guest changes", "P at the interfaces of Ir (fcc), in which the other material or the faces that meet changes"], "method": "Plane-wave PAW r²SCAN+rVV10, at a cutoff of 570 eV, with no spin–orbit coupling, zero-point energy or entropy. The periodic cell has 142 sites and one guest for every 0.83 nm² of the interface, 9.8 Å from its images. Its size is fixed, and its second interface, whose atoms are held, is 14.4 Å away across the Ir. The learned potential PET-MAD proposed forms at the interface from 68 starts. r²SCAN+rVV10 relaxed 7 of those forms, mostly the likeliest to be lowest. The perfect crystal, in a cell of 108 sites, was searched likewise. The starts had the guest both on sites and in holes, and an atom that it replaces goes to the perfect crystal. A guest beside a vacancy wasn't tried, and a large one may lie lower there. Nor was it tried on the sites of the C or inside that, where it may lie lower. Relaxations ran to 0.015 eV/Å, looser than the program's default, on 6 k-points with a Gaussian smearing of 0.25 eV. Each energy is a single point on 36 k-points, at a smearing of 0.15 eV, with a search for lower electronic states, extrapolated to no smearing. In those the program solves a few k-points and interpolates to the rest, which isn't its default, and the search's trials take a coarser mesh. The other cells' meshes are about as dense. The other methods are such single points on r²SCAN+rVV10's lowest structures, scaled to their own volume of Ir: rev-vdW-DF2 (390 eV, lengths × 1.0068) and RPBE+D4 (390 eV, lengths × 0.9969). Neighbours are an element's atoms up to 1.25 times as far as its nearest. A segregation energy is a form's energy less that of the guest's lowest form in the perfect crystal, so a negative one means that the interface binds it. Whether the guest would dissolve or precipitate isn't tested.", "known_errors": "In our tests on 6 cases at interfaces, twice the area moved the lowest segregation energy by 0.04 eV on average (8% of the mean size, and at most 0.11 eV), and the change in the work of separation by 0.07 eV on average (8% of the mean size, and at most 0.18 eV). Harder searches on other potentials found a form over 0.05 eV lower, in the bulk or at the interface, in none of 20 random cases, and on the faces in 4 of 20. None of those tests had a compound wire or SiO2. ", "lab_check": "Too few measurements could be compared to pass or fail our segregation energies at interfaces. Against the only one, a loosely measured enthalpy at Al's interface with Al₂O₃, r²SCAN bound the guest too weakly, by 57% of the measured size.", "clean_interface": {"method": "r²SCAN+rVV10", "surface_cells_of_wire_and_partner": [13, 16], "angle_between_their_shortest_lattice_vectors_deg": 13.9, "wire_strain_percent": 0, "partner_principal_strains_percent": [-0.5, -0.5], "wire_thickness_A": 14.4, "partner_thickness_A": 6.8, "wire_atoms_in_a_full_layer": 13, "wire_atoms_added_at_the_interface": 0, "wires_outer_layers": [{"atoms": 13, "spacing_from_the_partners_first_layer_A": 3.46}], "pairs_across_the_interface": {"Ir-C": {"shortest_A": 3.44}}, "work_of_separation_J_m2": 0.58, "work_of_parting_one_layer_within_the_wire_J_m2": 6.01, "found_by": "learned potentials' searches over translations and the number of the wire's atoms, with the lowest forms relaxed in r²SCAN+rVV10. The orientation and termination were chosen, and the interface was kept sharp."}, "doubts": ["Some of these results are doubtful; see the notes after them."], "in_the_perfect_crystal": [{"form": "in place of Ir", "r²SCAN+rVV10": {"site_without_the_guest": {"neighbours": "12 Ir at a mean 2.71 Å", "Voronoi_volume_A3": 14.1}, "guest_off_that_site_A": 0.39, "guest_to_neighbours_A": {"Ir": [2.44, 2.45, 2.45, 2.46, 2.71, 2.72, 2.74, 2.74, 2.99, 3.0, 3.0, 3.01]}, "guest_Voronoi_volume_A3": 13.9, "largest_move_of_the_host_A": 0.03, "guest_Bader_charge_e": 0.17, "guest_Hirshfeld_moment_muB": 0.0}, "rev-vdW-DF2": {"guest_Hirshfeld_moment_muB": 0.0}, "RPBE+D4": {"guest_Hirshfeld_moment_muB": 0.0}}], "at_the_interface": [{"form": "interstitial, 0.3 Å from the plane", "such_places_per_nm2": 3.63, "r²SCAN+rVV10": {"nearest_site_of_the_clean_cell_A": 2.07, "guest_to_neighbours_A": {"Ir": [2.2, 2.2, 2.21], "C": [2.4, 2.67, 2.81, 2.83]}, "guest_Voronoi_volume_A3": 15.6, "largest_move_of_the_host_A": 0.34, "guest_Bader_charge_e": 0.36, "guest_Hirshfeld_moment_muB": 0.0, "segregation_energy_eV": -2.35}, "rev-vdW-DF2": {"guest_Hirshfeld_moment_muB": 0.0}, "RPBE+D4": {"guest_Hirshfeld_moment_muB": 0.0}}, {"form": "interstitial, 0.4 Å from the plane", "such_places_per_nm2": 3.63, "r²SCAN+rVV10": {"nearest_site_of_the_clean_cell_A": 2.07, "guest_to_neighbours_A": {"Ir": [2.2, 2.2, 2.21], "C": [2.49, 2.65, 2.77, 3.0, 3.07, 3.1]}, "guest_Voronoi_volume_A3": 15.7, "largest_move_of_the_host_A": 0.36, "guest_Bader_charge_e": 0.36, "guest_Hirshfeld_moment_muB": 0.0, "segregation_energy_eV": -2.29}}, {"form": "interstitial, 0.4 Å from the plane", "such_places_per_nm2": 3.63, "r²SCAN+rVV10": {"nearest_site_of_the_clean_cell_A": 2.06, "guest_to_neighbours_A": {"Ir": [2.2, 2.2, 2.21], "C": [2.51, 2.58, 2.95, 2.96, 3.06, 3.08]}, "guest_Voronoi_volume_A3": 15.8, "largest_move_of_the_host_A": 0.4, "guest_Bader_charge_e": 0.36, "guest_Hirshfeld_moment_muB": 0.0, "segregation_energy_eV": -2.24}}, {"form": "interstitial, 0.4 Å from the plane", "such_places_per_nm2": 1.21, "r²SCAN+rVV10": {"nearest_site_of_the_clean_cell_A": 2.08, "guest_to_neighbours_A": {"Ir": [2.21, 2.21, 2.21], "C": [2.77, 2.78, 2.78, 2.78, 2.79, 2.79]}, "guest_Voronoi_volume_A3": 15.8, "largest_move_of_the_host_A": 0.33, "guest_Bader_charge_e": 0.37, "guest_Hirshfeld_moment_muB": 0.0, "segregation_energy_eV": -2.23}}, {"form": "interstitial, 0.3 Å from the plane", "such_places_per_nm2": 1.21, "r²SCAN+rVV10": {"nearest_site_of_the_clean_cell_A": 2.04, "guest_to_neighbours_A": {"Ir": [2.2, 2.2, 2.2], "C": [2.32, 2.71, 2.71, 2.71]}, "guest_Voronoi_volume_A3": 15.3, "largest_move_of_the_host_A": 0.28, "guest_Bader_charge_e": 0.34, "guest_Hirshfeld_moment_muB": 0.0, "segregation_energy_eV": -2.13}}, {"form": "in place of Ir, 1.7 Å from the plane", "such_places_per_nm2": 3.63, "r²SCAN+rVV10": {"site_without_the_guest": {"neighbours": "9 Ir at a mean 2.70 Å and 9 C at a mean 3.95 Å", "Voronoi_volume_A3": 17.4}, "guest_off_that_site_A": 0.35, "guest_to_neighbours_A": {"Ir": [2.47, 2.48, 2.48, 2.5, 2.73, 2.81, 2.82, 3.04, 3.06]}, "guest_Voronoi_volume_A3": 17.4, "largest_move_of_the_host_A": 0.08, "guest_Bader_charge_e": 0.02, "guest_Hirshfeld_moment_muB": 0.0, "segregation_energy_eV": -1.76}}], "lowest_form": {"segregation_energy_eV": {"r²SCAN+rVV10": -2.35, "rev-vdW-DF2": -2.25, "RPBE+D4": -1.87}, "agreement": "The methods agree on the sign. In r²SCAN+rVV10, rev-vdW-DF2 and RPBE+D4 the interface binds the guest. They span 0.48 eV, or 20% of the largest."}, "cohesion": {"method": "The cell is parted between its two materials by 13 Å of vacuum, with a dipole correction, and relaxed. The change in the work of separation is the guest's energy on the faces less that in its lowest form at the interface (Rice and Wang's measure), so a positive one strengthens it and a negative one embrittles it. This is ideal brittle parting, with no plasticity, and it matters only as far as the guest gathers there. r²SCAN+rVV10 relaxed 4 of the potential's forms on the faces. The two materials stay joined at the cell's second interface.", "lab_check": "This sort missed its lab check, of the sign of a guest's effect on adhesion. With the guest in the lowest form that counted on either face, r²SCAN (in some cases r²SCAN+rVV10) had the right sign in 12 of 13 cases where it lowers a measured adhesion, and in 6 of 11 where it raises one (3 of 11 before we found values on oxides' faces unsound, and stopped counting them). With the guest kept on the wire's face those were 9 of 13 and 9 of 11. Most of the measurements are loose, and a bare face can be far more reactive than a real one.", "with_the_guest_on_the_face_of_the_wire": {"form": "added, 1.7 Å beyond the outermost plane of the face of Ir", "r²SCAN+rVV10": {"guest_to_neighbours_A": {"Ir": [2.29, 2.29, 2.29]}, "largest_move_of_the_host_A": 0.11, "guest_Bader_charge_e": 0.23, "guest_Hirshfeld_moment_muB": 0.0, "change_in_work_function_eV": -0.08, "segregation_energy_eV": -3.65}, "rev-vdW-DF2": {"guest_Hirshfeld_moment_muB": 0.0}, "RPBE+D4": {"guest_Hirshfeld_moment_muB": 0.0}, "change_in_work_of_separation_eV_per_guest": {"r²SCAN+rVV10": -1.3, "rev-vdW-DF2": -1.11, "RPBE+D4": -1.22}, "at_this_coverage": {"r²SCAN+rVV10": {"J_m2": -0.25, "percent_of_the_clean_work": -43.4}}, "agreement": "The methods agree on the sign. In r²SCAN+rVV10, rev-vdW-DF2 and RPBE+D4 it lowers the work of separation of the interface. They span 0.19 eV, or 15% of the largest."}, "with_the_guest_on_the_face_of_the_other_material": {"form": "added, 3.4 Å beyond the outermost plane of the face of C", "r²SCAN+rVV10": {"guest_to_neighbours_A": {"C": [3.65, 3.65, 3.65, 3.65, 3.65, 3.66, 4.38, 4.38, 4.39, 4.39, 4.39, 4.39]}, "largest_move_of_the_host_A": 0.1, "guest_Bader_charge_e": 0.01, "guest_Hirshfeld_moment_muB": 2.88, "change_in_work_function_eV": 0.09, "segregation_energy_eV": 2.11}, "rev-vdW-DF2": {"guest_Hirshfeld_moment_muB": 2.87}, "RPBE+D4": {"guest_Hirshfeld_moment_muB": 2.88}, "change_in_work_of_separation_eV_per_guest": {"r²SCAN+rVV10": 4.46, "rev-vdW-DF2": 4.53, "RPBE+D4": 4.8}, "at_this_coverage": {"r²SCAN+rVV10": {"J_m2": 0.86, "percent_of_the_clean_work": 148.9}}, "agreement": "The methods agree on the sign. In r²SCAN+rVV10, rev-vdW-DF2 and RPBE+D4 it raises the work of this parting, which isn't the easiest. They span 0.34 eV, or 7% of the largest."}}, "structure": {"about": "The lowest form at the interface, relaxed in r²SCAN+rVV10, in Å, from the guest outwards. The interface is normal to z.", "cell": [[9.488, 2.348, 0.0], [-6.777, 7.043, 0.0], [0.0, 0.0, 21.22]], "atoms": "P 0.00 0.00 0.00; Ir 1.47 -0.84 -1.40; Ir -0.02 1.71 -1.39; Ir -1.48 -0.86 -1.39; C 0.22 -0.09 2.39; C -1.15 0.30 2.39; C 1.25 0.90 2.36; C 0.57 -1.47 2.35; C -1.48 1.67 2.29; C -2.16 -0.68 2.29; C 0.90 2.26 2.28; C -0.45 -2.44 2.26; Ir 2.72 1.59 -1.42; Ir 0.00 -3.16 -1.42; C 2.60 0.50 2.25; Ir -2.76 1.57 -1.42; C 1.92 -1.85 2.24; C -0.46 2.65 2.24; C -1.81 -2.05 2.24; Ir -0.01 0.00 -3.60; C 2.93 -0.87 2.21; C -2.83 2.06 2.18; C -3.51 -0.29 2.19; C 1.92 3.23 2.18; C -0.12 -3.81 2.16; Ir 4.08 -0.77 -1.41; Ir 2.71 -3.15 -1.41; Ir 1.35 3.94 -1.41; Ir -2.73 -3.15 -1.41; Ir -1.39 3.93 -1.41; Ir -4.10 -0.78 -1.41; C 3.61 1.48 2.18; C 2.25 -3.22 2.16; Ir 1.34 2.34 -3.58; Ir 1.33 -2.34 -3.59; Ir 2.69 0.02 -3.59; Ir -2.72 0.01 -3.58; Ir -1.36 -2.35 -3.59; Ir -1.38 2.34 -3.58; C -3.84 1.08 2.16; C -0.79 4.02 2.15; C -2.83 -3.02 2.15; C 4.29 -1.26 2.14; C -3.17 3.43 2.14; C -4.52 -1.26 2.15; C -1.04 0.20 5.41; C -0.02 1.18 5.42; C -0.70 -1.17 5.42; C 1.33 0.79 5.43; C 0.66 -1.56 5.41; C 1.67 -0.58 5.42; C 5.30 -0.29 2.14; C 4.63 -2.64 2.14; C -5.20 1.47 2.13; Ir -5.43 1.57 -1.41; Ir 4.05 -2.34 -3.59; Ir -4.08 2.35 -3.58; C -2.39 0.59 5.39; Ir 1.35 0.79 -5.78; Ir -0.01 -1.57 -5.78; C -0.36 2.55 5.41; Ir -1.38 0.79 -5.78; C -1.72 -2.15 5.41; C 2.35 1.77 5.42; C 0.99 -2.93 5.39; C 3.03 -0.97 5.41; C -2.73 1.96 5.37; C -1.72 2.94 5.39; C -3.41 -0.38 5.39; C -3.07 -1.75 5.41; Ir 5.41 0.00 -3.58; C 0.66 3.53 5.42; Ir -5.44 0.00 -3.58; Ir 2.70 -1.56 -5.78; C 2.01 3.14 5.41; Ir -0.02 3.13 -5.78; Ir -2.73 -1.56 -5.78; C -5.54 2.84 2.14; C -6.22 0.50 2.16; C -1.38 -3.52 5.41; C -0.02 -3.91 5.39; C 3.71 1.38 5.41; C 2.35 -3.32 5.37; C 4.04 0.01 5.42; C 3.37 -2.34 5.39; Ir 2.70 3.14 -5.78; Ir 1.34 -3.92 -5.78; Ir 4.06 0.79 -5.79; Ir -1.37 -3.92 -5.78; Ir -4.09 0.79 -5.78; Ir -2.73 3.14 -5.78; C -4.09 2.35 5.37; C -4.77 0.01 5.39; C -5.10 1.38 5.37; C 7.00 -2.05 2.14; C 5.40 -0.38 5.41; C 4.72 -2.73 5.39; Ir 6.76 -2.35 -3.58; Ir -6.79 2.35 -3.58; Ir 5.41 -1.56 -5.78; C 5.74 -1.75 5.41; Ir 1.34 -0.77 -8.00; Ir -0.02 1.57 -8.00; Ir -1.37 -0.78 -8.00; C -7.91 2.26 2.15; Ir 2.69 1.57 -8.00; Ir -0.02 -3.12 -8.00; Ir -2.72 1.57 -8.00; C -6.46 1.77 5.39; Ir 1.33 0.79 8.86; Ir 4.05 -0.78 -8.00; Ir 2.69 -3.12 -8.00; Ir -0.02 -1.56 8.86; Ir 1.34 3.92 -8.00; Ir -1.38 0.79 8.87; Ir -2.73 -3.12 -8.00; Ir -1.37 3.92 -8.00; Ir -4.08 -0.78 -8.00; C 7.09 -2.15 5.41; Ir 2.69 -1.56 8.87; Ir -0.02 3.13 8.86; Ir -2.74 -1.56 8.86; Ir 4.04 0.79 8.86; Ir 2.69 3.14 8.87; Ir 1.33 -3.90 8.87; Ir -1.38 -3.90 8.86; Ir -2.73 3.13 8.87; Ir -4.09 0.79 8.87; Ir -5.44 1.57 -8.00; Ir -0.02 0.01 -10.19; Ir 5.40 -1.56 8.86; Ir 1.34 -2.34 -10.19; Ir 2.69 0.01 -10.19; Ir 1.34 2.35 -10.19; Ir -1.38 -2.34 -10.19; Ir -2.73 0.01 -10.19; Ir -1.38 2.35 -10.19; Ir 4.05 -2.34 -10.19; Ir -4.09 2.35 -10.19; Ir 5.40 0.01 -10.19; Ir -5.44 0.01 -10.19; Ir 6.76 -2.34 -10.19; Ir -6.80 2.36 -10.19"}, "notes_on_the_results": {"doubts": ["In RPBE+D4, at the interface, the program questioned a state or an energy (dispersion_reference_change)."]}, "run_times": ["r²SCAN+rVV10 stresses of the perfect crystal, for its lattice, in the DFT code (1 atoms): 8 s on 16 vCPUs (AMD EPYC).", "relaxations with the learned potential PET-MAD, which propose the guest's sites, 3 runs (108 to 142 atoms): 131 to 341 s each on 16 vCPUs (AMD EPYC).", "r²SCAN+rVV10 relaxation, 13 runs (108 to 143 atoms): 313 to 3,909 s each on 8 vCPUs (AMD EPYC, Intel Xeon).", "r²SCAN+rVV10 single point, with a search for lower electronic states, in the DFT code, 3 runs (108 to 142 atoms): 497 to 1,778 s each on 16 vCPUs (AMD EPYC, Intel Xeon).", "rev-vdW-DF2 stresses of the perfect crystal, for its lattice, in the DFT code (1 atoms): 9 s on 16 vCPUs (AMD EPYC).", "rev-vdW-DF2 single point, with a search for lower electronic states, in the DFT code, 4 runs (108 to 143 atoms): 19 to 30 s each on one H100.", "rev-vdW-DF2 single point, with a search for lower electronic states, in the DFT code, 3 runs (108 to 142 atoms): 17 to 24 s each on one H200.", "RPBE+D4 stresses of the perfect crystal, for its lattice, in the DFT code (1 atoms): 8 s on 16 vCPUs (AMD EPYC).", "RPBE+D4 single point, with a search for lower electronic states, in the DFT code, 4 runs (108 to 143 atoms): 18 to 32 s each on one H100.", "RPBE+D4 single point, with a search for lower electronic states, in the DFT code, 3 runs (108 to 142 atoms): 20 to 22 s each on one H200.", "r²SCAN+rVV10 single point, with a search for lower electronic states, in the DFT code, 9 runs (142 to 143 atoms): 43 to 78 s each on one H100.", "r²SCAN+rVV10 relaxation (142 atoms): 42 s on one H200.", "r²SCAN+rVV10 relaxation, 5 runs (142 to 143 atoms): 30 to 61 s each on one H100.", "r²SCAN+rVV10 single point, with a search for lower electronic states, in the DFT code (142 atoms): 64 s on one H200."]}